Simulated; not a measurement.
{"material": "amorphous Mg₁O₀.₇₃N₀.₁₈ on monolayer WSe₂", "family": "amorphous insulators on monolayer channels", "design": {"channel": "WSe2", "host": "Mg", "guest": null, "share": 0.3, "nitrogen": 0.2}, "what": "one periodic stack of amorphous Mg₁O₀.₇₃N₀.₁₈ and monolayer WSe₂, with two interfaces", "formula": "Mg84W12H8N16O64Se24", "method": "A stack is periodic, with one perfect trigonal prismatic sheet of 12 formula units between the two faces of a film of the insulator. The film was melted and quenched alone by the learned potential PET-MAD, with every mass set to 25 u, and four hydrogens on each face, which extra anions balance (two H₂O in an oxide). Restraints kept it within 21 Å, the anions apart, and each hydrogen on an anion near its face. That potential, with D3's dispersion, laid the sheet on the film and set the stack's height. Then r²SCAN+rVV10 relaxed its atoms for up to about eight steps at Γ, and r²SCAN at one other k-point lined up the sheet and the film's middle by the potentials at their atoms. The insulator's edges are medians over 6 cells of the glass alone, which PET-MAD quenched and r²SCAN relaxed. They are from PBE0 with 1/ε∞ of exact exchange, in one snapshot of PET-MAD's zero-point and 300 K vibrations. The sheet is cut from the 2H crystal, as r²SCAN+rVV10 relaxes that. Its edges are the free sheet's in HSE06, each moved as spin–orbit coupling moves r²SCAN's. The code is our DFT code, but for the crystal, the spin–orbit shifts and the glass's ε∞, which are VASP's.", "check_against_measurements": {"summary": "This method failed its check, against 20 barriers for holes by photoemission on MoS₂ and WS₂ of one or more layers. A change of insulator was 1.31 eV off (root mean square), where 0.5 was allowed and predicting no change gives 1.28. The values were 1.0 eV off, and the worst, one each of TiO₂ and ZnO, 2.5 eV. Three changes of channel on silica were 0.95 eV off, against 0.57. Six conduction edges by internal photoemission were from 0.4 eV too low to 1.4 eV too high. These figures are from before hydrogen was tethered to the anions in the melt. The channel's gap, which the barrier for electrons subtracts, is unchecked, as are the density, the permittivity and the bonds.", "properties": {}}, "caveats": ["The barriers rest on the dipoles of the film's faces, which the potential and the assumed amount of hydrogen set, and the standard errors leave that out. The potential feels no long-range field, and nothing keeps a film unpolarised. So a stack's barriers are for the film's middle, between faces whose own can differ by 2 eV. An insulator that is grown on a sheet may meet it quite differently, and its screening of the sheet's gap isn't included.", "A stack has a gap if r²SCAN gives it over 0.3 eV at its one k-point. The others are averaged in, and the mean is unsound if they are the majority.", "By our own rule, a cell is partly crystallised if its cations' strongest Bragg peak is over half a perfect crystal's. Glassy ones have 0.15 to 0.4 of it, and some lie between.", "The hybrid's gaps of these glasses can miss those of real films by about 2 eV either way. Silica's is 9.9 eV against a measured 8.9 (Afanas'ev and Stesmans, 2000).", "The quick quench leaves defects in some films, such as molecules of water, or silicon with under four anions."], "this_stack": {"electron_barrier_ev": 1.546, "hole_barrier_ev": 0.51, "r2scan_gap_at_one_k_point_ev": 1.067}, "mean_of_all_stacks": {"electron_barrier_ev": 1.751, "hole_barrier_ev": 0.305, "percent_with_a_gap": 93.75}, "partly_crystallised": false, "strongest_bragg_peak_of_the_cations": 0.237, "closest_pair_across_without_hydrogen": {"atoms": "Se–Mg", "angstrom": 2.71}, "hydrogens_on_no_anion": 0, "quench_ps": 15.3, "structure_from_learned_potential": {"lattice_angstrom": [[11.424, 0.0, 0.0], [-5.712, 9.894, 0.0], [0.0, 0.0, 27.222]], "sites_fractional": [["W", 0.2002, 0.7044, 0.0627], ["Se", 0.8654, 0.3695, 0.0015], ["Se", 0.8666, 0.3732, 0.1217], ["W", 0.3655, 0.0372, 0.0624], ["Se", 0.0352, 0.7068, 0.0018], ["Se", 0.0317, 0.7055, 0.1229], ["W", 0.1985, 0.2052, 0.0619], ["Se", 0.8654, 0.8716, 0.0006], ["Se", 0.865, 0.8714, 0.1225], ["W", 0.3641, 0.5364, 0.0621], ["Se", 0.0321, 0.2053, 0.001], ["Se", 0.0323, 0.2042, 0.1234], ["W", 0.5319, 0.8715, 0.0625], ["Se", 0.1988, 0.538, 0.001], ["Se", 0.1987, 0.5373, 0.124], ["W", 0.5308, 0.3694, 0.0614], ["Se", 0.1996, 0.0382, 0.0012], ["Se", 0.1984, 0.0389, 0.1229], ["W", 0.6984, 0.7042, 0.0614], ["Se", 0.3648, 0.3707, 0.0005], ["Se", 0.3659, 0.3705, 0.123], ["W", 0.8657, 0.0387, 0.0619], ["Se", 0.5309, 0.7042, 0.0012], ["Se", 0.5312, 0.7036, 0.1225], ["W", 0.6974, 0.2029, 0.0624], ["Se", 0.3657, 0.8707, 0.0013], ["Se", 0.3655, 0.8713, 0.1237], ["W", 0.8657, 0.5391, 0.0614], ["Se", 0.5316, 0.2025, 0.0008], ["Se", 0.5312, 0.2043, 0.1233], ["W", 0.0321, 0.8727, 0.0619], ["Se", 0.6983, 0.5373, 0.0002], ["Se", 0.6972, 0.5356, 0.1216], ["W", 0.034, 0.3715, 0.0623], ["Se", 0.6982, 0.0373, 0.0008], ["Se", 0.6995, 0.038, 0.1234], ["N", 0.7283, 0.9756, 0.8304], ["Mg", 0.887, 0.8477, 0.4254], ["Mg", 0.7809, 0.2731, 0.3849], ["Mg", 0.2344, 0.7428, 0.7749], ["O", 0.3683, 0.2614, 0.3907], ["Mg", 0.344, 0.9235, 0.6353], ["O", 0.2056, 0.4879, 0.6227], ["O", 0.8146, 0.4741, 0.7995], ["Mg", 0.6334, 0.7893, 0.427], ["Mg", 0.8082, 0.6308, 0.8746], ["O", 0.2593, 0.1701, 0.7086], ["Mg", 0.0703, 0.6961, 0.6785], ["Mg", 0.9966, 0.1223, 0.4121], ["Mg", 0.3963, 0.437, 0.4154], ["O", 0.8968, 0.5433, 0.9027], ["Mg", 0.8571, 0.2142, 0.5521], ["N", 0.5292, 0.8297, 0.4746], ["O", 0.0868, 0.5972, 0.8077], ["Mg", 0.8247, 0.8676, 0.256], ["Mg", 0.1099, 0.8313, 0.2524], ["Mg", 0.4243, 0.8216, 0.5352], ["Mg", 0.2641, 0.9992, 0.7394], ["N", 0.0754, 0.0084, 0.4395], ["Mg", 0.1624, 0.5866, 0.5739], ["N", 0.8651, 0.71, 0.3712], ["Mg", 0.6027, 0.2418, 0.4629], ["Mg", 0.9417, 0.4179, 0.4849], ["Mg", 0.451, 0.5085, 0.8144], ["Mg", 0.8598, 0.5484, 0.4053], ["O", 0.1765, 0.7399, 0.6198], ["Mg", 0.3426, 0.2998, 0.5235], ["O", 0.5193, 0.6257, 0.6694], ["O", 0.7964, 0.3062, 0.2394], ["O", 0.0229, 0.1328, 0.3422], ["Mg", 0.3461, 0.6372, 0.4683], ["O", 0.5884, 0.2099, 0.842], ["N", 0.4908, 0.9648, 0.586], ["Mg", 0.552, 0.0467, 0.3139], ["O", 0.6373, 0.1182, 0.4256], ["Mg", 0.1328, 0.3355, 0.4889], ["Mg", 0.246, 0.4335, 0.2807], ["Mg", 0.5684, 0.54, 0.7234], ["Mg", 0.2792, 0.8128, 0.368], ["Mg", 0.864, 0.367, 0.7528], ["N", 0.7314, 0.1625, 0.7455], ["Mg", 0.5345, 0.8013, 0.284], ["Mg", 0.0736, 0.1611, 0.7094], ["Mg", 0.7248, 0.7237, 0.8003], ["Mg", 0.0639, 0.9802, 0.829], ["O", 0.0106, 0.9162, 0.2763], ["Mg", 0.8041, 0.7357, 0.5959], ["Mg", 0.1027, 0.4739, 0.6805], ["O", 0.4745, 0.3686, 0.7706], ["O", 0.4222, 0.1863, 0.4959], ["Mg", 0.8493, 0.1774, 0.6904], ["Mg", 0.139, 0.4577, 0.7797], ["O", 0.5289, 0.6194, 0.3908], ["O", 0.2599, 0.0641, 0.8073], ["Mg", 0.068, 0.239, 0.8413], ["O", 0.1523, 0.7892, 0.3197], ["O", 0.6844, 0.3752, 0.41], ["O", 0.8494, 0.0578, 0.518], ["O", 0.9546, 0.5994, 0.4707], ["O", 0.0379, 0.39, 0.543], ["O", 0.6099, 0.4236, 0.6809], ["Mg", 0.0901, 0.8436, 0.5933], ["Mg", 0.4881, 0.9372, 0.4262], ["Mg", 0.5526, 0.414, 0.6136], ["Mg", 0.4186, 0.0548, 0.8283], ["O", 0.801, 0.9667, 0.4094], ["O", 0.5064, 0.3496, 0.2235], ["O", 0.241, 0.2543, 0.2764], ["O", 0.2295, 0.6095, 0.7264], ["O", 0.2562, 0.019, 0.6003], ["O", 0.2483, 0.3874, 0.8139], ["O", 0.2994, 0.9154, 0.4276], ["Mg", 0.2811, 0.0841, 0.4379], ["Mg", 0.1583, 0.7341, 0.4596], ["O", 0.943, 0.307, 0.8256], ["Mg", 0.6389, 0.3254, 0.2579], ["O", 0.4612, 0.8536, 0.3506], ["Mg", 0.5471, 0.3272, 0.3571], ["O", 0.6315, 0.556, 0.8459], ["Mg", 0.8141, 0.0176, 0.3361], ["O", 0.0524, 0.1174, 0.7845], ["O", 0.7385, 0.8621, 0.5985], ["N", 0.9747, 0.2896, 0.4374], ["O", 0.9423, 0.5096, 0.6967], ["Mg", 0.2705, 0.2348, 0.7817], ["O", 0.778, 0.6781, 0.7333], ["Mg", 0.2212, 0.2462, 0.3486], ["O", 0.6502, 0.4897, 0.3087], ["Mg", 0.5481, 0.5958, 0.5184], ["N", 0.6882, 0.5513, 0.5597], ["Mg", 0.0528, 0.1067, 0.2726], ["O", 0.1473, 0.2059, 0.5318], ["N", 0.5518, 0.9624, 0.2471], ["O", 0.734, 0.7451, 0.4787], ["Mg", 0.4262, 0.0971, 0.5585], ["Mg", 0.7061, 0.3868, 0.5529], ["Mg", 0.7789, 0.094, 0.4565], ["N", 0.7062, 0.6863, 0.2223], ["Mg", 0.8445, 0.6699, 0.5074], ["Mg", 0.8802, 0.0279, 0.6261], ["N", 0.5401, 0.6829, 0.7715], ["Mg", 0.2456, 0.1656, 0.6325], ["O", 0.4265, 0.0645, 0.6922], ["N", 0.3536, 0.4625, 0.4846], ["Mg", 0.6751, 0.8137, 0.7034], ["Mg", 0.7998, 0.5557, 0.6844], ["O", 0.2814, 0.9955, 0.2342], ["Mg", 0.4716, 0.2549, 0.7106], ["O", 0.7043, 0.8299, 0.3124], ["O", 0.9323, 0.7397, 0.6472], ["O", 0.426, 0.5992, 0.2837], ["Mg", 0.0906, 0.4445, 0.3885], ["O", 0.9136, 0.7815, 0.8282], ["Mg", 0.6994, 0.8733, 0.5254], ["Mg", 0.0186, 0.0205, 0.5124], ["O", 0.5383, 0.8695, 0.6862], ["Mg", 0.3664, 0.1899, 0.256], ["O", 0.5722, 0.2564, 0.5959], ["O", 0.247, 0.43, 0.3589], ["O", 0.9739, 0.6258, 0.2506], ["Mg", 0.1408, 0.3129, 0.5889], ["O", 0.8082, 0.1637, 0.6212], ["Mg", 0.9599, 0.468, 0.2168], ["Mg", 0.9077, 0.3125, 0.298], ["Mg", 0.419, 0.6853, 0.7151], ["O", 0.7609, 0.2903, 0.5117], ["Mg", 0.6222, 0.3838, 0.8174], ["O", 0.9607, 0.8371, 0.5466], ["O", 0.2351, 0.6409, 0.4066], ["N", 0.0679, 0.0971, 0.8887], ["Mg", 0.5398, 0.0101, 0.73], ["Mg", 0.7236, 0.1608, 0.8225], ["Mg", 0.6788, 0.6632, 0.3446], ["O", 0.0984, 0.8152, 0.7356], ["N", 0.9343, 0.4628, 0.35], ["Mg", 0.943, 0.4666, 0.8484], ["Mg", 0.8503, 0.5802, 0.3107], ["Mg", 0.5429, 0.5179, 0.254], ["Mg", 0.937, 0.8458, 0.7074], ["Mg", 0.5594, 0.8371, 0.6167], ["O", 0.7532, 0.1501, 0.3275], ["O", 0.8757, 0.0621, 0.2505], ["Mg", 0.8549, 0.0572, 0.7722], ["O", 0.0723, 0.1622, 0.6348], ["Mg", 0.0819, 0.5962, 0.3026], ["O", 0.5085, 0.1917, 0.3058], ["Mg", 0.3943, 0.5412, 0.6147], ["O", 0.0275, 0.3155, 0.7213], ["O", 0.0861, 0.4482, 0.2638], ["O", 0.3623, 0.3524, 0.5987], ["O", 0.2386, 0.6889, 0.5137], ["N", 0.8681, 0.9842, 0.7027], ["Mg", 0.0345, 0.8639, 0.3436], ["Mg", 0.6212, 0.1298, 0.6238], ["Mg", 0.5387, 0.84, 0.8082], ["Mg", 0.7415, 0.108, 0.2328], ["Mg", 0.3844, 0.6309, 0.3569], ["N", 0.4107, 0.9052, 0.7874], ["Mg", 0.9552, 0.6636, 0.7829], ["O", 0.4776, 0.6885, 0.5664], ["H", 0.3585, 0.9817, 0.2357], ["H", 0.766, 0.6518, 0.2082], ["H", 0.667, 0.7049, 0.1916], ["H", 0.4903, 0.9348, 0.2172], ["H", 0.1496, 0.1306, 0.9112], ["H", 0.9472, 0.5746, 0.9327], ["H", 0.9883, 0.0525, 0.9123], ["H", 0.7621, 0.9638, 0.8635]]}, "structure_after_r2scan": {"lattice_angstrom": [[11.424, 0.0, 0.0], [-5.712, 9.894, 0.0], [0.0, 0.0, 27.222]], "sites_fractional": [["W", 0.2483, 0.7506, 0.0597], ["Se", 0.9145, 0.4144, 0.9994], ["Se", 0.9154, 0.4183, 0.1199], ["W", 0.415, 0.0848, 0.0599], ["Se", 0.0831, 0.7535, 0.9987], ["Se", 0.0816, 0.7512, 0.121], ["W", 0.2481, 0.2516, 0.06], ["Se", 0.9135, 0.9168, 0.9993], ["Se", 0.9135, 0.9161, 0.1218], ["W", 0.4139, 0.5832, 0.0592], ["Se", 0.0807, 0.2505, 0.9989], ["Se", 0.0819, 0.2503, 0.1222], ["W", 0.5809, 0.9176, 0.0594], ["Se", 0.2471, 0.5833, 0.9981], ["Se", 0.2492, 0.5846, 0.1214], ["W", 0.58, 0.415, 0.0593], ["Se", 0.2482, 0.0848, 0.9987], ["Se", 0.2486, 0.0858, 0.1215], ["W", 0.7467, 0.7494, 0.0599], ["Se", 0.414, 0.4165, 0.9978], ["Se", 0.4158, 0.418, 0.1213], ["W", 0.9145, 0.0842, 0.0606], ["Se", 0.5811, 0.7506, 0.998], ["Se", 0.5789, 0.7505, 0.1204], ["W", 0.7452, 0.2484, 0.0601], ["Se", 0.4146, 0.9179, 0.9982], ["Se", 0.4142, 0.9175, 0.1209], ["W", 0.9155, 0.5849, 0.0588], ["Se", 0.581, 0.2494, 0.9978], ["Se", 0.5798, 0.2505, 0.122], ["W", 0.0815, 0.9186, 0.0602], ["Se", 0.7472, 0.5835, 0.998], ["Se", 0.7479, 0.5805, 0.1196], ["W", 0.0833, 0.4169, 0.0602], ["Se", 0.7485, 0.0842, 0.9985], ["Se", 0.7463, 0.0829, 0.1216], ["N", 0.7195, 0.9629, 0.8332], ["Mg", 0.8758, 0.8372, 0.4256], ["Mg", 0.7682, 0.2629, 0.383], ["Mg", 0.2219, 0.734, 0.7747], ["O", 0.3564, 0.2519, 0.3897], ["Mg", 0.3333, 0.9119, 0.6367], ["O", 0.1911, 0.4742, 0.6241], ["O", 0.804, 0.4675, 0.8091], ["Mg", 0.6214, 0.7773, 0.4279], ["Mg", 0.8025, 0.6053, 0.8685], ["O", 0.249, 0.1612, 0.7099], ["Mg", 0.0585, 0.6866, 0.6792], ["Mg", 0.9865, 0.114, 0.4114], ["Mg", 0.3858, 0.4277, 0.4153], ["O", 0.9125, 0.5548, 0.9059], ["Mg", 0.8445, 0.2035, 0.5532], ["N", 0.516, 0.8165, 0.4755], ["O", 0.0752, 0.5838, 0.8067], ["Mg", 0.8171, 0.8617, 0.2552], ["Mg", 0.1006, 0.825, 0.253], ["Mg", 0.4109, 0.8084, 0.5362], ["Mg", 0.2524, 0.9912, 0.74], ["N", 0.064, 0.999, 0.438], ["Mg", 0.1525, 0.5745, 0.5743], ["N", 0.8541, 0.7005, 0.3705], ["Mg", 0.5912, 0.2313, 0.462], ["Mg", 0.9298, 0.4073, 0.4853], ["Mg", 0.442, 0.499, 0.8166], ["Mg", 0.847, 0.5377, 0.405], ["O", 0.1636, 0.7272, 0.6203], ["Mg", 0.3312, 0.2895, 0.5237], ["O", 0.5093, 0.6162, 0.6714], ["O", 0.7874, 0.2995, 0.238], ["O", 0.0082, 0.1307, 0.3406], ["Mg", 0.3325, 0.6262, 0.4683], ["O", 0.5741, 0.1949, 0.8459], ["N", 0.4794, 0.9536, 0.5866], ["Mg", 0.5361, 0.0347, 0.3126], ["O", 0.6274, 0.1079, 0.4245], ["Mg", 0.1213, 0.3253, 0.4894], ["Mg", 0.2373, 0.4256, 0.2801], ["Mg", 0.5591, 0.5307, 0.7256], ["Mg", 0.2686, 0.8023, 0.3686], ["Mg", 0.8559, 0.357, 0.759], ["N", 0.7218, 0.1533, 0.7495], ["Mg", 0.5246, 0.7915, 0.2829], ["Mg", 0.0617, 0.1499, 0.7107], ["Mg", 0.7151, 0.7148, 0.8029], ["Mg", 0.0523, 0.9686, 0.8295], ["O", 0.0028, 0.911, 0.2772], ["Mg", 0.792, 0.7257, 0.5961], ["Mg", 0.0906, 0.4636, 0.682], ["O", 0.4642, 0.3571, 0.7726], ["O", 0.4116, 0.1764, 0.4961], ["Mg", 0.8367, 0.1691, 0.6927], ["Mg", 0.1345, 0.4509, 0.7799], ["O", 0.5187, 0.6099, 0.3896], ["O", 0.2492, 0.0535, 0.8085], ["Mg", 0.0575, 0.2297, 0.8421], ["O", 0.1434, 0.7817, 0.3198], ["O", 0.6715, 0.3637, 0.4084], ["O", 0.8387, 0.0496, 0.5179], ["O", 0.9413, 0.5877, 0.4705], ["O", 0.0255, 0.3788, 0.5435], ["O", 0.5976, 0.4129, 0.6819], ["Mg", 0.0792, 0.8329, 0.5934], ["Mg", 0.4776, 0.9272, 0.4276], ["Mg", 0.5408, 0.4028, 0.6144], ["Mg", 0.4046, 0.04, 0.8306], ["O", 0.7895, 0.9571, 0.4095], ["O", 0.4962, 0.3397, 0.2203], ["O", 0.2311, 0.2455, 0.2752], ["O", 0.2204, 0.6005, 0.7267], ["O", 0.2451, 0.0076, 0.602], ["O", 0.239, 0.3781, 0.8154], ["O", 0.2889, 0.9053, 0.4281], ["Mg", 0.2691, 0.0733, 0.4381], ["Mg", 0.1454, 0.7228, 0.46], ["O", 0.9305, 0.2964, 0.8295], ["Mg", 0.6291, 0.3183, 0.2571], ["O", 0.4493, 0.8415, 0.3494], ["Mg", 0.5342, 0.3173, 0.3558], ["O", 0.619, 0.5428, 0.8488], ["Mg", 0.7999, 0.007, 0.3378], ["O", 0.042, 0.1088, 0.7857], ["O", 0.7269, 0.8528, 0.5985], ["N", 0.9635, 0.2798, 0.4373], ["O", 0.9301, 0.5026, 0.7017], ["Mg", 0.2598, 0.2247, 0.7831], ["O", 0.7718, 0.6627, 0.7363], ["Mg", 0.2093, 0.2372, 0.3477], ["O", 0.64, 0.4792, 0.3063], ["Mg", 0.5334, 0.5866, 0.5199], ["N", 0.6762, 0.5402, 0.5605], ["Mg", 0.0415, 0.0997, 0.2716], ["O", 0.1357, 0.195, 0.5323], ["N", 0.5405, 0.9522, 0.2456], ["O", 0.7244, 0.7366, 0.4791], ["Mg", 0.4145, 0.0859, 0.5592], ["Mg", 0.6928, 0.3751, 0.5532], ["Mg", 0.7713, 0.0889, 0.4564], ["N", 0.7048, 0.6782, 0.2215], ["Mg", 0.8315, 0.6584, 0.5077], ["Mg", 0.8682, 0.0166, 0.6278], ["N", 0.5318, 0.6734, 0.7732], ["Mg", 0.2346, 0.155, 0.6336], ["O", 0.4156, 0.0536, 0.6942], ["N", 0.3413, 0.4524, 0.4845], ["Mg", 0.6632, 0.8057, 0.7052], ["Mg", 0.7874, 0.5442, 0.6845], ["O", 0.27, 0.9853, 0.2306], ["Mg", 0.4607, 0.2448, 0.712], ["O", 0.6953, 0.8229, 0.3109], ["O", 0.9198, 0.729, 0.6481], ["O", 0.4185, 0.5896, 0.2819], ["Mg", 0.0789, 0.4341, 0.3883], ["O", 0.9052, 0.7708, 0.8278], ["Mg", 0.6889, 0.8659, 0.5253], ["Mg", 0.0068, 0.0102, 0.5121], ["O", 0.5281, 0.8613, 0.6876], ["Mg", 0.3549, 0.1799, 0.2535], ["O", 0.5604, 0.2452, 0.5966], ["O", 0.2364, 0.4217, 0.3576], ["O", 0.9651, 0.6206, 0.2498], ["Mg", 0.1281, 0.3003, 0.5898], ["O", 0.7968, 0.1541, 0.6229], ["Mg", 0.9505, 0.4618, 0.2179], ["Mg", 0.9017, 0.3052, 0.2977], ["Mg", 0.41, 0.6778, 0.7173], ["O", 0.7481, 0.2793, 0.5116], ["Mg", 0.6058, 0.3677, 0.8208], ["O", 0.9497, 0.826, 0.5468], ["O", 0.2227, 0.6303, 0.4064], ["N", 0.0566, 0.0871, 0.8895], ["Mg", 0.5299, 0.0004, 0.7326], ["Mg", 0.711, 0.147, 0.8265], ["Mg", 0.6684, 0.6547, 0.3435], ["O", 0.0898, 0.8057, 0.736], ["N", 0.9228, 0.4526, 0.3489], ["Mg", 0.9436, 0.4616, 0.8526], ["Mg", 0.8407, 0.5715, 0.3106], ["Mg", 0.5345, 0.51, 0.2515], ["Mg", 0.9245, 0.8338, 0.7088], ["Mg", 0.547, 0.8256, 0.6177], ["O", 0.7405, 0.1392, 0.3236], ["O", 0.8694, 0.054, 0.2443], ["Mg", 0.8435, 0.0468, 0.7741], ["O", 0.0607, 0.1503, 0.6361], ["Mg", 0.0732, 0.5891, 0.3028], ["O", 0.4956, 0.182, 0.3038], ["Mg", 0.3809, 0.5291, 0.6177], ["O", 0.0175, 0.3063, 0.7235], ["O", 0.079, 0.4429, 0.2626], ["O", 0.3503, 0.3416, 0.5997], ["O", 0.225, 0.677, 0.514], ["N", 0.8565, 0.9725, 0.7044], ["Mg", 0.026, 0.857, 0.3448], ["Mg", 0.6085, 0.1182, 0.625], ["Mg", 0.5286, 0.8276, 0.8115], ["Mg", 0.7318, 0.1007, 0.2364], ["Mg", 0.3742, 0.6217, 0.3562], ["N", 0.4009, 0.892, 0.7899], ["Mg", 0.9403, 0.6495, 0.7808], ["O", 0.46, 0.6739, 0.5687], ["H", 0.3472, 0.9714, 0.2327], ["H", 0.7691, 0.6429, 0.2139], ["H", 0.679, 0.6963, 0.1878], ["H", 0.4806, 0.9255, 0.2153], ["H", 0.1371, 0.118, 0.9124], ["H", 0.9866, 0.6219, 0.9249], ["H", 0.9751, 0.0437, 0.9122], ["H", 0.7548, 0.951, 0.8661]]}, "definitions": "The barrier for holes is the channel's valence edge less the insulator's, and that for electrons is the insulator's conduction edge less the channel's. By our own rule, the glass's valence edge passes over one filled level for every 20 anions, which in oxides usually puts it 0.2 to 0.7 eV under the highest, and with nitrogen can put it further. Its conduction edge passes over up to as many empty levels that are spread over fewer than ten atoms.", "run_times": ["r²SCAN and HSE06 on the channel in our DFT code, 2 runs (3 to 12 atoms): 24 to 45 s each on 16 vCPUs (AMD EPYC, Intel Xeon).", "melt, quench and vibrations of the glass with PET-MAD, 6 runs (136 atoms): 2,658 to 3,147 s each on 4 vCPUs (AMD EPYC).", "r²SCAN relaxation of the glass in our DFT code, 6 runs (136 atoms): 67 to 724 s each on 16 vCPUs (AMD EPYC, Intel Xeon).", "levels of the glass in our DFT code, once with HSE06 and twice with dielectric-dependent PBE0, 6 runs (136 atoms): 313 to 885 s each on 16 vCPUs (AMD EPYC, Intel Xeon).", "melt and quench of the film with PET-MAD, 16 runs (172 atoms): 2,345 to 2,972 s each on 4 vCPUs (AMD EPYC).", "relaxation of the sheet on the film with PET-MAD and D3, 16 runs (208 atoms): 515 to 872 s each on 4 vCPUs (AMD EPYC).", "r²SCAN+rVV10 relaxation of the stack in our DFT code, 16 runs (208 atoms): 94 to 367 s each on 16 vCPUs (AMD EPYC, Intel Xeon)."]}